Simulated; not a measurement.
{"series": "Mn in conducting carbides, on a metal's site", "what_changes": "the host", "about": "These values are gathered from the members' own records, and the series may have further members that aren't given here. A pair of members is compared in the methods that have both. The methods disagree on it if two put it in opposite orders, each by more than any stated margin, and it's otherwise too close to tell if one is within that margin. Signs are counted likewise. A percentage is null where the mean size is within the margin. Agreement between methods doesn't show that they're right.", "quantities": [{"quantity": "the solution energy from the guest's element, with the replaced atom going to its own pure element, in eV", "methods_and_checks": [{"for": ["TiC (Ti site)", "Ti₃SiC₂ (Ti site)", "V₂AlC (Al site)", "V₂AlC (V site)", "ZrC (Zr site)", "NbC (Nb site)", "Mo₂C (Mo site)", "hexagonal MoC (Mo site)", "HfC (Hf site)", "TaC (Ta site)", "Ta₂AlC (Al site)", "Ta₂AlC (Ta site)", "WC (W site)", "W₂C (W site)"], "about": "Calculated in the DFT code at 0 K, at r²SCAN's structures, which began from a learned potential's search. The other methods are single points. These solution energies haven't been checked against measurements."}, {"for": ["VC (V site)"], "about": "The other methods are single points. These solution energies haven't been checked against measurements."}], "members": [{"member": "TiC (Ti site)", "r²SCAN": 2.57, "PBEsol": 2.59, "RPBE": 2.42, "optB86b-vdW": 2.58}, {"member": "Ti₃SiC₂ (Ti site)", "r²SCAN": 1.88, "PBEsol": 1.84, "RPBE": 1.72, "optB86b-vdW": 1.85}, {"member": "VC (V site)"}, {"member": "V₂AlC (Al site)", "r²SCAN": 0.79, "PBEsol": 1.25, "RPBE": 0.92, "optB86b-vdW": 1.15}, {"member": "V₂AlC (V site)", "r²SCAN": 0.98, "PBEsol": 0.97, "RPBE": 0.93, "optB86b-vdW": 0.95}, {"member": "ZrC (Zr site)", "r²SCAN": 3.74, "PBEsol": 3.94, "RPBE": 3.59, "optB86b-vdW": 3.85}, {"member": "NbC (Nb site)", "note": "Its own record lists a doubt.", "r²SCAN": 2.13, "PBEsol": 2.58, "RPBE": 2.27, "optB86b-vdW": 2.45}, {"member": "Mo₂C (Mo site)", "r²SCAN": 0.26, "PBEsol": 0.6, "RPBE": 0.41, "optB86b-vdW": 0.51}, {"member": "hexagonal MoC (Mo site)", "r²SCAN": 1.49, "PBEsol": 0.93, "RPBE": 0.98, "optB86b-vdW": 0.94}, {"member": "HfC (Hf site)", "r²SCAN": 3.65, "PBEsol": 3.84, "RPBE": 3.51, "optB86b-vdW": 3.75}, {"member": "TaC (Ta site)", "r²SCAN": 1.88, "PBEsol": 2.51, "RPBE": 2.13, "optB86b-vdW": 2.35}, {"member": "Ta₂AlC (Al site)", "r²SCAN": 0.73, "PBEsol": 1.31, "RPBE": 0.89, "optB86b-vdW": 1.18}, {"member": "Ta₂AlC (Ta site)", "r²SCAN": 1.2, "PBEsol": 1.53, "RPBE": 1.27, "optB86b-vdW": 1.42}, {"member": "WC (W site)", "r²SCAN": 1.59, "PBEsol": 1.09, "RPBE": 1.1, "optB86b-vdW": 1.09}, {"member": "W₂C (W site)", "r²SCAN": -0.22, "PBEsol": 0.22, "RPBE": -0.02, "optB86b-vdW": 0.12}]}, {"quantity": "the migration barrier of the guest and a vacancy as a pair, along the easiest direction, in eV", "methods_and_checks": [{"for": ["VC (V site)"], "about": "The other methods are single points. In compounds, activation energies were on average 51% off the measured ones, and 9 of 10 were too high. That misses our mark for the values."}, {"for": ["V₂AlC (Al site)", "ZrC (Zr site)", "NbC (Nb site)", "Mo₂C (Mo site)", "hexagonal MoC (Mo site)", "HfC (Hf site)", "Ta₂AlC (Al site)", "WC (W site)", "W₂C (W site)"], "about": "Calculated in the DFT code at 0 K, at r²SCAN's structures, which began from a learned potential's search. The other methods are single points. In compounds, activation energies were on average 51% off the measured ones, and 9 of 10 were too high. That misses our mark for the values."}], "members": [{"member": "VC (V site)"}, {"member": "V₂AlC (Al site)", "r²SCAN": 0.97, "PBEsol": 0.96, "RPBE": 0.87, "optB86b-vdW": 0.91}, {"member": "ZrC (Zr site)", "note": "Its own record lists a doubt.", "r²SCAN": 3.78, "PBEsol": 3.73, "RPBE": 3.66, "optB86b-vdW": 3.68}, {"member": "NbC (Nb site)", "note": "Its own record lists a doubt.", "r²SCAN": 4.47, "PBEsol": 4.52, "RPBE": 4.19, "optB86b-vdW": 4.41}, {"member": "Mo₂C (Mo site)", "note": "Its own record lists a doubt.", "r²SCAN": 2.58, "PBEsol": 2.79, "RPBE": 2.58, "optB86b-vdW": 2.65}, {"member": "hexagonal MoC (Mo site)", "r²SCAN": 2.78, "PBEsol": 3.31, "RPBE": 2.96, "optB86b-vdW": 3.18}, {"member": "HfC (Hf site)", "note": "Its own record lists a doubt.", "r²SCAN": 5.04, "PBEsol": 4.81, "RPBE": 4.51, "optB86b-vdW": 4.88}, {"member": "Ta₂AlC (Al site)", "r²SCAN": 0.9, "PBEsol": 0.86, "RPBE": 0.82, "optB86b-vdW": 0.83}, {"member": "WC (W site)", "r²SCAN": 3.59, "PBEsol": 3.97, "RPBE": 3.65, "optB86b-vdW": 3.84}, {"member": "W₂C (W site)", "note": "Its own record lists a doubt.", "r²SCAN": 2.74, "PBEsol": 2.64, "RPBE": 2.63, "optB86b-vdW": 2.56}]}, {"quantity": "the activation energy at a fixed concentration of vacancies, in eV", "methods_and_checks": [{"for": ["VC (V site)"], "about": "The other methods are single points. In compounds, activation energies were on average 51% off the measured ones, and 9 of 10 were too high. That misses our mark for the values."}, {"for": ["V₂AlC (Al site)", "ZrC (Zr site)", "NbC (Nb site)", "Mo₂C (Mo site)", "hexagonal MoC (Mo site)", "HfC (Hf site)", "Ta₂AlC (Al site)", "WC (W site)", "W₂C (W site)"], "about": "Calculated in the DFT code at 0 K, at r²SCAN's structures, which began from a learned potential's search. The other methods are single points. In compounds, activation energies were on average 51% off the measured ones, and 9 of 10 were too high. That misses our mark for the values."}], "members": [{"member": "VC (V site)"}, {"member": "V₂AlC (Al site)", "r²SCAN": 1.04, "PBEsol": 1.01, "RPBE": 0.93, "optB86b-vdW": 0.97}, {"member": "ZrC (Zr site)", "note": "Its own record lists a doubt.", "r²SCAN": 2.68, "RPBE": 2.52}, {"member": "NbC (Nb site)", "note": "Its own record lists a doubt.", "r²SCAN": 4.37, "PBEsol": 4.34, "RPBE": 4.04, "optB86b-vdW": 4.25}, {"member": "Mo₂C (Mo site)", "note": "Its own record lists a doubt.", "r²SCAN": 2.42, "PBEsol": 2.58, "RPBE": 2.4}, {"member": "hexagonal MoC (Mo site)", "r²SCAN": 2.66, "PBEsol": 3.2, "RPBE": 2.86, "optB86b-vdW": 3.08}, {"member": "HfC (Hf site)", "note": "Its own record lists a doubt.", "r²SCAN": 4.06, "RPBE": 3.49, "optB86b-vdW": 3.8}, {"member": "Ta₂AlC (Al site)", "r²SCAN": 1.0, "PBEsol": 0.96, "RPBE": 0.92, "optB86b-vdW": 0.94}, {"member": "WC (W site)", "r²SCAN": 3.44, "PBEsol": 3.86, "RPBE": 3.55, "optB86b-vdW": 3.73}, {"member": "W₂C (W site)", "note": "Its own record lists a doubt.", "r²SCAN": 2.69, "RPBE": 2.52, "optB86b-vdW": 2.42}]}, {"quantity": "the binding energy of the lowest pair of the guest and a vacancy, positive where they attract, in eV", "methods_and_checks": [{"for": ["VC (V site)"], "about": "The other methods are single points. In compounds, activation energies were on average 51% off the measured ones, and 9 of 10 were too high. That misses our mark for the values."}, {"for": ["V₂AlC (Al site)", "ZrC (Zr site)", "NbC (Nb site)", "Mo₂C (Mo site)", "hexagonal MoC (Mo site)", "HfC (Hf site)", "Ta₂AlC (Al site)", "WC (W site)", "W₂C (W site)"], "about": "Calculated in the DFT code at 0 K, at r²SCAN's structures, which began from a learned potential's search. The other methods are single points. In compounds, activation energies were on average 51% off the measured ones, and 9 of 10 were too high. That misses our mark for the values."}], "members": [{"member": "VC (V site)"}, {"member": "V₂AlC (Al site)", "r²SCAN": -0.06, "PBEsol": -0.06, "RPBE": -0.06, "optB86b-vdW": -0.06}, {"member": "ZrC (Zr site)", "note": "Its own record lists a doubt.", "r²SCAN": 1.1, "PBEsol": 1.26, "RPBE": 1.14, "optB86b-vdW": 1.21}, {"member": "NbC (Nb site)", "note": "Its own record lists a doubt.", "r²SCAN": 0.1, "PBEsol": 0.18, "RPBE": 0.15, "optB86b-vdW": 0.17}, {"member": "Mo₂C (Mo site)", "note": "Its own record lists a doubt.", "r²SCAN": 0.16, "PBEsol": 0.21, "RPBE": 0.18, "optB86b-vdW": 0.19}, {"member": "hexagonal MoC (Mo site)", "r²SCAN": 0.12, "PBEsol": 0.11, "RPBE": 0.1, "optB86b-vdW": 0.11}, {"member": "HfC (Hf site)", "note": "Its own record lists a doubt.", "r²SCAN": 0.98, "PBEsol": 1.14, "RPBE": 1.02, "optB86b-vdW": 1.08}, {"member": "Ta₂AlC (Al site)", "r²SCAN": -0.1, "PBEsol": -0.1, "RPBE": -0.1, "optB86b-vdW": -0.11}, {"member": "WC (W site)", "r²SCAN": 0.15, "PBEsol": 0.11, "RPBE": 0.1, "optB86b-vdW": 0.11}, {"member": "W₂C (W site)", "note": "Its own record lists a doubt.", "r²SCAN": 0.05, "PBEsol": 0.17, "RPBE": 0.11, "optB86b-vdW": 0.14}]}]}